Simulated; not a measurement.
{"formula": "MnTcO4Br", "space_group": "C2/m", "property": "effective masses", "method": {"name": "r²SCAN+U without spin–orbit coupling or phonons, as the bare bands' conductivity masses, averaged over each edge's carriers at 300 K", "program": "The DFT code and BoltzTraP2 26.3.1"}, "notes": ["A carrier's mass is the harmonic mean over directions.", "The distance to the next band is the least at one k-point, among the states within 0.1 eV of the edge.", "The masses are averaged over magnetic domains.", "The moments are held in their order, which a real crystal may have lost at 300 K. Another order, even of nearly the same energy, can halve or double a heavy mass.", "These masses can depend strongly on the U, and with the same U two codes differed by a quarter in one of our tests. Real carriers in such a crystal may hop as small polarons, which are left out.", "The remaining notes are on the crystal's structure and ground state.", "In our tests on oxides of divalent Mn or Ni, the gap in r²SCAN with a U was mostly too narrow, by up to 1.8 eV.", "r²SCAN+U can choose the wrong magnetic order, or give one to a crystal that really has none."], "caution": "Some of these results are doubtful; see the notes after them.", "values": {"electron_mass_mₑ": 8.6, "electron_masses_by_direction_mₑ": {"normal to the bc plane": 6.1, "along b": 9.4, "along c": 13}, "electron_density_of_states_mass_mₑ": 6.8, "effective_density_of_conduction_states_at_300_K_per_cm3": 4.4e+20, "distance_to_the_next_conduction_band_of_its_spin_eV": 0.01, "hole_mass_mₑ": 9.2, "hole_masses_by_direction_mₑ": {"at 13° from a": 6.1, "at 13° from the normal to the ab plane": 12, "along b": 13}, "hole_density_of_states_mass_mₑ": 8.6, "effective_density_of_valence_states_at_300_K_per_cm3": 6.3e+20, "distance_to_the_next_valence_band_of_its_spin_eV": 0.02}, "structure": {"cell": {"a": 9.283, "b": 7.049, "c": 9.624, "beta": 119.86}, "sites": [["Mn", "4i", 0.1695, 0, 0.2086], ["Tc", "4i", 0.3662, 0, 0.663], ["O", "4i", 0.2221, 0, 0.4621], ["O", "4i", 0.4379, 0, 0.3145], ["O", "8j", 0.162, 0.3027, 0.2495], ["Br", "4i", 0.1519, 0, 0.9304]], "relaxed_in": "r²SCAN+U (U = 1.7 eV on Mn)", "starting_structure": "a calculated one from the Alexandria database"}, "ground_state": {"method": "r²SCAN+U", "program": "dft", "energy_above_hull_meV_per_atom": 12, "magnetic_order": "antiferromagnetic"}, "notes_on_the_results": {"notes": ["The magnetic cell is twice as large as the crystal's primitive cell. That folds the bands, so the next band can be the same one, brought from another wavevector."], "on_the_method": {"known_error": "We have no test on magnets or on bands as narrow as its electrons' and holes', whose masses depend strongly on the functional and the U, and whose real carriers often hop as small polarons."}}, "run_times": {"this_property": ["r²SCAN+U single point with band energies, 6 runs (28 atoms, 96 k-points, spin-polarised): from 51 s (bands at 1 k-point) to 5.2 min (bands at 320 k-points) on 16 vCPUs, summing to 12 min.", "BoltzTraP2, band interpolation and Boltzmann transport (28 atoms, 24 bands, 327 irreducible k-points): 8 s on 4 vCPUs (Intel Xeon).", "Together these used 3.3 vCPU-hours."]}}